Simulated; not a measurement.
{"formula": "Pt2Bi3", "space_group": "R-3c", "property": "orbital make-up of the electronic states", "method": {"name": "r²SCAN+rVV10, with Löwdin's projections of the states", "program": "our DFT code", "known_error": "In our tests on 61 crystals, our DFT code and VASP agreed within 0.05 eV on a centre and 1 point on a share nine times in ten, but another choice of orbitals often changes a share by 10 to 60% of itself, and typically moves a centre by 0.1 eV, or by 0.3 for an early metal's d and 0.7 for a metal's p."}, "notes": ["Our DFT code projects the states on free atoms' orbitals, made orthogonal by Löwdin's method, and our own script averages over energy, so counts and shares are approximate.", "A shell's centre is the mean energy of the middle 80% of its filled states, over all its element's atoms, and its marks are the means around their 10% and 90% points. Its count includes its share of the bonds, so a formally empty shell has one too.", "Energies are from the Fermi level, and states are counted down to −12 eV, or −17 for Bi 6s and Bi 6p. A shell may have gaps between its marks, so its centre is a mean and needn't be a level. Weight in a distant band can pull a mark far out, and the centre too.", "Densities of states are of both spins, and are converged to about 5%, except beside narrow peaks and in dips. Those at the Fermi level are averaged over about 0.1 eV, so beside a steep edge they take in its tail.", "The rest of the states lies in shells that aren't named, such as most elements' outer s, or in no orbital, as between the atoms. Most metals' empty p shells aren't projected on, so their neighbours' counts and shares take in part of that weight.", "These states are calculated without spin–orbit coupling, which would split Bi 6p and Pt 5d."], "values": {"filled_shells": {"Pt 5d": {"electrons_per_atom": 9.0, "centre_eV": -3.51, "lower_mark_eV": -5.0, "upper_mark_eV": -1.9}, "Bi 6s": {"electrons_per_atom": 1.9, "centre_eV": -11.12, "lower_mark_eV": -12.4, "upper_mark_eV": -5.2}, "Bi 6p": {"electrons_per_atom": 3.1, "centre_eV": -3.33, "lower_mark_eV": -6.1, "upper_mark_eV": -0.6}}, "states_at_the_fermi_level_per_eV_per_atom": 0.42, "mean_states_per_eV_per_atom_in_ranges_from_the_fermi_level": {"−1.5 to 0 eV": 0.55, "−0.3 to 0 eV": 0.43, "0 to 0.3 eV": 0.38, "0 to 1.5 eV": 0.41}, "shares_at_the_fermi_level_percent": {"Bi 6p": 60, "Pt 5d": 26, "Bi 6s": 8, "the rest": 7}, "states_at_the_fermi_level_per_eV_per_atom_of_its_element": {"Pt 5d": 0.27, "Bi 6s": 0.054, "Bi 6p": 0.42}}, "structure": {"cell": {"a": 7.241, "c": 16.891}, "sites": [["Pt", "12c", 0, 0, 0.1574], ["Bi", "18e", 0.3261, 0, 0.25]], "relaxed_in": "r²SCAN+rVV10", "starting_structure": "a calculated one from the Alexandria database"}, "ground_state": {"method": "r²SCAN+rVV10", "program": "our DFT code", "energy_above_hull_meV_per_atom": 78, "magnetic_order": "none"}, "notes_on_the_results": {"notes": ["Within 1.5 eV of the Fermi level the density of states, per eV and atom and averaged over about 0.1 eV, is highest (0.74) at −1.40 eV. Within 1.5 eV of the Fermi level it is lowest (0.31) at +1.35 eV."]}, "run_times": {"this_property": ["Our DFT code, r²SCAN+rVV10 single point with density of states (10 atoms, 6×6×6 k-mesh, 11×11×11 k-mesh for the density of states): 44 s on 16 vCPUs (Intel Xeon)."]}}